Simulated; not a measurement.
{"formula": "YbCd(OH)2Br2", "space_group": "P3m1", "property": "plasma frequency and Fermi velocity", "method": {"name": "r²SCAN+rVV10", "program": "The DFT code and BoltzTraP2 26.3.1", "known_error": "In our tests on 28 metals, its plasma frequencies missed the measured ones by 13% in the median and were mostly too high, most of all in the magnets Fe and FeSn, at 1.7 and 2.6 times the measured."}, "notes": ["BoltzTraP2 interpolated the bands from 449 irreducible k-points. The sums over the Fermi surface are at 300 K, without spin–orbit coupling. The plasma frequency is Drude's, unscreened. All electrons are taken to have one mean free path λ, which isn't calculated. Correlations that make electrons heavier are left out.", "r²SCAN+rVV10 puts ytterbium's filled 4f states too high, so the real crystal may be a semiconductor, with no Fermi surface.", "These are the figures of the magnetic order that is given, and can change much with that order.", "The remaining notes are on the crystal's structure and ground state.", "r²SCAN binds trivalent Yb too weakly, by about 0.6 eV for each Yb atom beyond its usual error, and divalent YbCl₂ by 0.4, in our tests against measurement.", "r²SCAN+rVV10 can give a metal moments that are too large, or that the real one lacks, and can choose the wrong order."], "caution": "The crystal's structure or ground state is in some doubt; see the notes after the results.", "values": {"plasma_frequency_eV": 0.96, "rms_fermi_velocity_1e5_m_per_s": 1.08, "resistivity_times_mean_free_path_1e-16_ohm_m2": 137, "lowest_plasma_frequency_eV": 0.29, "highest_plasma_frequency_eV": 1.16, "resistivity_times_mean_free_path_along_best_axis_1e-16_ohm_m2": 97.7, "resistivity_times_mean_free_path_along_worst_axis_1e-16_ohm_m2": 712, "spin_polarisation_of_current_percent": 75}, "structure": {"cell": {"a": 3.852, "c": 10.352}, "sites": [["Yb", "1a", 0, 0, 0], ["Cd", "1b", "1/3", "2/3", 0.4886], ["O", "1c", "2/3", "1/3", 0.0622], ["O", "1c", "2/3", "1/3", 0.5482], ["H", "1c", "2/3", "1/3", 0.1561], ["H", "1c", "2/3", "1/3", 0.642], ["Br", "1a", 0, 0, 0.3004], ["Br", "1b", "1/3", "2/3", 0.8124]], "relaxed_in": "r²SCAN+rVV10", "starting_structure": "a calculated one from the Open Quantum Materials Database"}, "ground_state": {"method": "r²SCAN+rVV10", "program": "dft", "energy_above_hull_meV_per_atom": 67, "magnetic_order": "ferromagnetic", "kind_of_order_is_decided_in_this_method": false}, "notes_on_the_results": {"notes": ["The plasma frequency is 1.16 eV in the ab plane and 0.29 along c, with a root mean square of 0.96.", "The resistivity times λ is 97.7 × 10⁻¹⁶ Ω m² in the ab plane and 712 along c, with a harmonic mean of 137.", "The mean plasma frequency is 0.90 eV for the majority spin and 0.34 eV for the minority spin, which add in squares. In these sums the two spins have 0.02 and 0.47 states per eV and atom, with root-mean-square velocities of 4.67 and 0.39 × 10⁵ m/s. With one relaxation time, the current's spin polarisation is 75%, in favour of the majority spin.", "The remaining notes are on the crystal's structure and ground state.", "The magnetic order is undecided, since the lowest states are too close to rank with confidence.", "r²SCAN puts ytterbium's filled 4f states too high, which often closes a gap, and then makes its magnetic order unreliable. In that functional the crystal's electrons nearly fill whole bands, so the real one may well be a semiconductor.", "Spin–orbit coupling takes the ground state's density of states at the Fermi level from 0.40 to 0.64 per eV per atom. So large a change may come from a sharp peak, and is then unreliable.", "Spin–orbit coupling takes the ground state's largest spin moment from 0.18 to 0.12 μB.", "Its moment on Yb probably comes from its 4f states lying too high, since divalent Yb has none."]}, "run_times": {"this_property": ["r²SCAN+rVV10 single point with band energies, 5 runs (8 atoms, 960 k-points, spin-polarised): from 23 s (bands at 449 k-points) to 35 s (bands at 320 k-points) on 16 vCPUs (Intel Xeon), summing to 2.6 min.", "BoltzTraP2, band interpolation and Boltzmann transport, 3 runs (8 atoms, 12 bands): from 7 s (69 irreducible k-points) to 12 s (449 irreducible k-points) on 4 vCPUs, summing to 27 s.", "Together these used 44 vCPU-minutes."]}}